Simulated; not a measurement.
{"property": "formation energy and charge levels of a defect in a 2D semiconductor or insulator", "host": "monolayer WS₂ (2H)", "formula": "WS2", "defect": "N on a site of S beside N on a site of S in the same plane of atoms", "symbol": "N_S–N_S", "series": ["Atoms on a site of S, beside another of the same in the same plane of atoms, in monolayer WS₂, with what is put in changing", "Monolayers with N on the site of an anion beside N on the site of an anion in the same plane of atoms, with the host changing"], "method": "Plane-wave PAW DFT in our DFT code, on a free-standing monolayer that repeats only in its plane, with no symmetry and no vibrations. r²SCAN+rVV10 made 76 rough relaxations in a cell of 48 sites at one k-point, from different sites, remade bonds, random moves and net spins, and from the lowest neutral shapes among 120 relaxations in the learned potential PET-MAD and in another. r²SCAN+rVV10 relaxed the lowest few at each charge in the main cell of 108 sites at Γ, and HSE06, which has no dispersion here, relaxed the lowest few of those, and each charge's shape at the next. r²SCAN+rVV10 also tried HSE06's lowest. rev-vdW-DF2 relaxed only r²SCAN+rVV10's lowest, or failing that HSE06's. Each of these three functionals has its own lattice, which is held. Forces were brought under 0.025 eV/Å. The charges from −2 to +2 were tried. The screened hybrid is a single point on HSE06's structure. It is r²SCAN with a share of exact exchange that follows the sheet's calculated screening, from 7% at short range to 100% at long range. Spin–orbit coupling is only in the values that name it, which are single points with any moment along the normal. Each listed charge's lowest state in the main cell was tested by our DFT code's search for lower electronic states. A charged cell is corrected to a lone defect by our own form of the dielectric-slab correction (after Komsa and others, Phys. Rev. X 4, 031044), with r²SCAN+rVV10's static polarisabilities and the far atoms' potentials.", "lab_check_and_known_error": "This kind missed its lab check for levels, sites and ionisation energies, and passed it for the type of doping. The levels were measured by tunnelling in Mo and W dichalcogenides on substrates, while these sheets are free, and are themselves uncertain by 0.1 to 0.35 eV. With spin–orbit shifts added, HSE06's one-electron levels missed 21 measured depths by 0.30 eV on average (14% of the gap, against a mark of 10%), mostly by being shallower, and ordered 87% of clearly different pairs rightly. Its charge transition levels missed 12 by 0.29 eV (15%), the screened hybrid's by 0.27 (14%), and both ordered only 55% rightly. HSE06 had the measured type of doping in 24 of 26 cases, and the site, shape or spin in 10 of 14, some of them measured on thicker crystals, and two hosts' ionisation energies missed by 3% on average. Before doubtful measurements were set aside those were 25 of 29, 10 of 15 and, for three hosts, 6%. No formation energy was checked against a measurement. In r²SCAN+rVV10, and mostly in Mo and W dichalcogenides, a cell about twice as large moved formation energies and levels by 0.02 eV on average (under 1% of the mean energy or gap), though a shallow carrier's can move by 0.2. In that functional VASP repeated 49 formation energies to 0.02 eV on average (0.7% of their mean size), and 99 levels to under 0.01 eV (0.3% of the gap). In 59 cases from across this kind, a search with three times the starts found an HSE06 state that was over 0.1 eV lower (4% of a typical gap) at 10 of 195 charges, by up to 0.85 eV, though at none in a Mo or W dichalcogenide.", "definitions": "A defect counts as named while its guests stay near their sites and no other atom leaves its own by most of a bond. Other defects of the same atoms, such as swaps, weren't searched in full. Charge transition levels are thermodynamic, between the lowest shapes and spins found at each charge, and include the weakly screened energy of charging a sheet in vacuum. Of the band gaps, only the screened hybrid's and G₀W₀'s have that energy too, so a level just beyond another method's edge (a negative depth) can be inside a free sheet's gap. The screened hybrid's depths can be a few tenths of an eV too large, as its gap is mostly wider than G₀W₀'s and lacks spin–orbit coupling. A substrate or a dielectric would narrow the gap, and make donors and acceptors shallower. A carrier spreads over the cell if its mean weight on the outer half of the atoms is over 60% of that on all. A charge that is only such a carrier isn't counted, and a method that doesn't hold a charge has no value for its levels. A defect that is positive at mid-gap acts as a donor, and one that is negative as an acceptor, while a neutral one may still be a deep trap. There two charges are given where a level lies within 0.1 eV, and a neutral defect's spread carrier counts as given up. The screening length is 2π times the in-plane polarisability. One-electron levels are Kohn–Sham eigenvalues above that method's valence band, aligned by the far atoms with no charge correction. They're among the ten bands on either side of the last filled one, less those that spread over the cell. Without spin or spin–orbit coupling each holds two electrons. HSE06's solid reservoirs have r²SCAN+rVV10's cells, which are scaled to its own minimum unless they hold layers, chains or molecules. In a limit that is rich in one of the host's elements, the monolayer sets the other's, and no further compound is considered. A method in which the monolayer is unstable against its elements has no such limits. Heights count from the bent sheet, and nearest atoms are in Å from the defect's middle, with z along the normal. Moments are Hirshfeld's. A small v is a vacancy.", "notes": ["At the charge +2, HSE06 didn't hold a further hole at the defect.", "In the screened hybrid the charge +1 is stable over less than 0.15 eV, which is within the method's error."], "host_values": {"lattice_constants_Å": {"HSE06": [3.159], "r²SCAN+rVV10": [3.17], "rev-vdW-DF2": [3.173]}, "bonds_in_HSE06_Å": {"W–S": [2.4]}, "band_gap_eV": {"HSE06": 2.36, "screened hybrid": 2.93, "r²SCAN+rVV10": 1.97, "rev-vdW-DF2": 1.86, "r²SCAN+rVV10 with spin–orbit coupling": 1.71, "G₀W₀ from r²SCAN, on HSE06's structure": 2.7}, "valence_band_from_the_vacuum_eV": {"HSE06": -6.11, "screened hybrid": -6.43, "r²SCAN+rVV10": -5.95, "rev-vdW-DF2": -5.93, "r²SCAN+rVV10 with spin–orbit coupling": -5.72}, "static_screening_length_in_r²SCAN+rVV10_Å": 37.7, "formation_energy_eV_per_formula_unit": {"HSE06": -2.74, "r²SCAN+rVV10": -2.55, "rev-vdW-DF2": -2.49}}, "formation_energy_when_neutral_eV": {"from N₂ gas and α-S": {"HSE06": 3.91, "r²SCAN+rVV10": 3.1, "rev-vdW-DF2": 2.95}, "on the two limits": "They are lower bounds, since a guest's own compounds with the host's elements may form first, which can raise them by several eV.", "W-rich, with N from N₂ gas": {"HSE06": 1.16, "r²SCAN+rVV10": 0.56, "rev-vdW-DF2": 0.46}, "S-rich, with N from N₂ gas": {"HSE06": 3.91, "r²SCAN+rVV10": 3.1, "rev-vdW-DF2": 2.95}}, "energy_to_part_it_into_its_two_neutral_defects_eV": {"HSE06": 0.22, "r²SCAN+rVV10": 0.25, "rev-vdW-DF2": 0.29}, "charge_with_the_Fermi_level_at_mid_gap": {"HSE06": "0 or -1", "screened hybrid": "0 or -1", "r²SCAN+rVV10": "0 or -1", "rev-vdW-DF2": "0 or -1"}, "charges_stable_within_the_gap": {"HSE06": [0, -1, -2], "screened hybrid": [1, 0, -1, -2]}, "charge_transition_levels": [{"transition": "(+1/0)", "from_the_vacuum_eV": {"HSE06": -6.35, "screened hybrid": -6.35, "r²SCAN+rVV10": -6.27, "rev-vdW-DF2": -6.28}, "above_the_valence_band_eV": {"HSE06": -0.24, "screened hybrid": 0.08, "r²SCAN+rVV10": -0.31, "rev-vdW-DF2": -0.35}, "below_the_conduction_band_eV": {"HSE06": 2.6, "screened hybrid": 2.84, "r²SCAN+rVV10": 2.29, "rev-vdW-DF2": 2.21}}, {"transition": "(0/-1)", "from_the_vacuum_eV": {"HSE06": -5.0, "screened hybrid": -5.0, "r²SCAN+rVV10": -4.94, "rev-vdW-DF2": -4.96, "r²SCAN+rVV10 with spin–orbit coupling": -4.92}, "above_the_valence_band_eV": {"HSE06": 1.12, "screened hybrid": 1.43, "r²SCAN+rVV10": 1.02, "rev-vdW-DF2": 0.97, "r²SCAN+rVV10 with spin–orbit coupling": 0.8}, "below_the_conduction_band_eV": {"HSE06": 1.25, "screened hybrid": 1.5, "r²SCAN+rVV10": 0.96, "rev-vdW-DF2": 0.89, "r²SCAN+rVV10 with spin–orbit coupling": 0.91}}, {"transition": "(-1/-2)", "from_the_vacuum_eV": {"HSE06": -3.93, "screened hybrid": -3.93, "r²SCAN+rVV10": -3.9, "rev-vdW-DF2": -3.95, "r²SCAN+rVV10 with spin–orbit coupling": -3.9}, "above_the_valence_band_eV": {"HSE06": 2.19, "screened hybrid": 2.5, "r²SCAN+rVV10": 2.05, "rev-vdW-DF2": 1.97, "r²SCAN+rVV10 with spin–orbit coupling": 1.82}, "below_the_conduction_band_eV": {"HSE06": 0.17, "screened hybrid": 0.43, "r²SCAN+rVV10": -0.07, "rev-vdW-DF2": -0.11, "r²SCAN+rVV10 with spin–orbit coupling": -0.11}}], "agreement_of_the_methods": "HSE06, r²SCAN+rVV10 and rev-vdW-DF2 agree on the sign of the formation energy from the elements, and span 0.96 eV, or 25% of the largest. HSE06, screened hybrid, r²SCAN+rVV10 and rev-vdW-DF2 agree on its charge at mid-gap, though a level lies close to there. From the vacuum, the 4 functionals' (+1/0) levels span 0.08 eV, or 3% of HSE06's gap. From the vacuum, the 4 functionals' (0/-1) levels span 0.06 eV, or 3% of HSE06's gap. From the vacuum, the 4 functionals' (-1/-2) levels span 0.05 eV, or 2% of HSE06's gap.", "states": [{"charge": 1, "method": "HSE06", "net_spin_μB": 1, "structure": "One N lies 0.66 Å inwards from a site of S, with 3 W at 1.98 (×2) and 2.00 Å. One N lies 0.66 Å inwards from a site of S, with 3 W at 1.98 (×2) and 2.00 Å. The two sites are 3.16 Å apart, in one plane of atoms. The N and the other N are 3.09 Å apart.", "largest_moments_μB": ["N 0.17", "N 0.17", "W 0.07", "W 0.07", "W 0.06", "W -0.06", "W 0.06"], "Bader_charges_e": ["N -1.25", "N -1.25"], "one_electron_levels_in_the_gap_eV": {"HSE06": ["0.68: up, empty, 48% on W, 35% on S, 17% on N", "0.31: down, empty, 46% on W, 32% on S, 22% on N", "0.92: down, empty, 44% on W, 37% on S, 20% on N"]}, "charge_correction_eV": 0.75, "nearest_atoms": ["N 0.77 -1.34 0.81", "N -0.77 1.34 0.81", "W 0.79 -3.10 -0.10", "W -2.29 2.23 -0.10", "W 0.72 2.24 -0.14", "W 2.30 -0.49 -0.14", "W -0.71 -0.41 -0.16", "S 0.80 -1.38 -1.84", "S -0.80 1.38 -1.84", "S 2.27 1.31 1.45", "S -2.29 -1.32 1.46", "S -3.88 1.35 1.50", "S -0.77 -4.04 1.50", "S 3.88 -1.36 1.48", "S 0.76 4.04 1.48", "S -2.33 4.05 1.49", "S 2.35 -4.05 1.49"]}, {"charge": 0, "method": "HSE06", "net_spin_μB": 0, "structure": "One N lies 0.63 Å inwards and 0.05 Å sideways from a site of S, with 3 W at 1.97 and 2.00 (×2) Å. One N lies 0.63 Å inwards and 0.05 Å sideways from a site of S, with 3 W at 1.97 and 2.00 (×2) Å. The two sites are 3.15 Å apart, in one plane of atoms. The N and the other N are 3.05 Å apart.", "Bader_charges_e": ["N -1.28", "N -1.28"], "one_electron_levels_in_the_gap_eV": {"HSE06": ["0.92: empty, 45% on W, 35% on S, 20% on N"], "r²SCAN+rVV10 with spin–orbit coupling": ["0.43 (×2): empty"]}, "nearest_atoms": ["N 0.76 -1.32 0.84", "N -0.76 1.32 0.84", "W -0.68 -0.39 -0.13", "W 0.81 -3.08 -0.11", "W -2.27 2.24 -0.11", "W 2.31 -0.49 -0.15", "W 0.73 2.25 -0.15", "S 0.81 -1.37 -1.83", "S -0.78 1.39 -1.83", "S 2.26 1.31 1.46", "S -3.85 1.36 1.50", "S -0.75 -4.01 1.50", "S 3.88 -1.35 1.48", "S 0.77 4.03 1.48", "S -2.29 -1.32 1.46", "S -2.32 4.05 1.48", "S 2.35 -4.03 1.48"], "next_states_found": [{"higher_by_eV": {"HSE06": 0.34}, "net_spin_μB": 2, "structure": "One N lies 0.63 Å inwards from a site of S, with 3 W at 2.00 (×2) and 2.03 Å. One N lies 0.63 Å inwards from a site of S, with 3 W at 2.00 (×2) and 2.03 Å. The two sites are 3.16 Å apart, in one plane of atoms. The N and the other N are 3.07 Å apart."}]}, {"charge": -1, "method": "HSE06", "net_spin_μB": 1, "structure": "One N lies 0.60 Å inwards and 0.06 Å sideways from a site of S, with 3 W at 2.01 Å. One N lies 0.60 Å inwards and 0.05 Å sideways from a site of S, with 3 W at 2.01 Å. The two sites are 3.15 Å apart, in one plane of atoms. The N and the other N are 3.05 Å apart.", "largest_moments_μB": ["N 0.15", "N 0.15", "W 0.07", "W 0.07", "W 0.07", "S 0.07", "W 0.06"], "Bader_charges_e": ["N -1.29", "N -1.29"], "one_electron_levels_in_the_gap_eV": {"HSE06": ["0.57: up, filled, 46% on W, 35% on S, 18% on N", "0.22: down, filled, 46% on W, 31% on S, 24% on N", "1.22: down, empty, 42% on W, 35% on S, 22% on N"], "r²SCAN+rVV10 with spin–orbit coupling": ["0.02: filled", "0.42: filled", "0.68: empty"]}, "charge_correction_eV": 0.8, "nearest_atoms": ["N 0.76 -1.32 0.86", "N -0.76 1.32 0.86", "W -0.69 -0.40 -0.16", "W -2.27 2.23 -0.12", "W 2.29 -0.49 -0.15", "W 0.79 -3.08 -0.12", "W 0.72 2.23 -0.15", "S -0.78 1.38 -1.84", "S 0.80 -1.37 -1.84", "S 2.26 1.31 1.46", "S -2.27 -1.31 1.46", "S -3.85 1.37 1.50", "S -0.74 -4.02 1.50", "S 3.87 -1.35 1.48", "S 0.77 4.02 1.48", "S -2.32 4.03 1.48", "S 2.33 -4.03 1.48"]}, {"charge": -2, "method": "HSE06", "net_spin_μB": 0, "structure": "One N lies 0.57 Å inwards and 0.06 Å sideways from a site of S, with 3 W at 2.00 (×2) and 2.04 Å. One N lies 0.57 Å inwards and 0.06 Å sideways from a site of S, with 3 W at 2.00 (×2) and 2.04 Å. The two sites are 3.15 Å apart, in one plane of atoms. The N and the other N are 3.05 Å apart.", "Bader_charges_e": ["N -1.31", "N -1.31"], "one_electron_levels_in_the_gap_eV": {"HSE06": ["0.26: filled, 47% on W, 30% on S, 22% on N", "0.87: filled, 43% on W, 35% on S, 22% on N"], "r²SCAN+rVV10 with spin–orbit coupling": ["0.11 (×2): filled", "0.67 (×2): filled"]}, "charge_correction_eV": 3.2, "nearest_atoms": ["N 0.76 -1.32 0.89", "N -0.76 1.32 0.89", "W 0.70 2.22 -0.13", "W 2.27 -0.50 -0.14", "W 0.78 -3.07 -0.12", "W -2.26 2.21 -0.12", "W -0.70 -0.41 -0.19", "S 0.79 -1.36 -1.84", "S -0.78 1.37 -1.84", "S -2.24 -1.29 1.47", "S 2.27 1.31 1.46", "S 3.86 -1.34 1.48", "S 0.77 4.01 1.49", "S -2.33 4.02 1.49", "S 2.32 -4.02 1.49", "S -3.85 1.37 1.49", "S -0.74 -4.02 1.49"]}], "run_times": ["r²SCAN+rVV10 single point in our DFT code (48 atoms): 13 s on 4 vCPUs (AMD EPYC).", "r²SCAN+rVV10 rough relaxations of the search, up to eight in turn, in our DFT code, 16 runs (48 atoms): 37 to 1,684 s each on 4 vCPUs (AMD EPYC, Intel Xeon).", "relaxations with a learned potential, and not DFT (48 atoms): 3 s on one shared H100.", "relaxations with the learned potential PET-MAD, and not DFT (48 atoms): 103 s on 16 vCPUs (AMD EPYC).", "r²SCAN+rVV10 single point in our DFT code, 6 runs (108 atoms): 25 to 204 s each on 16 vCPUs (AMD EPYC, Intel Xeon).", "r²SCAN+rVV10 relaxation in our DFT code, 8 runs (108 atoms): 44 to 306 s each on 16 vCPUs (AMD EPYC, AMD EPYC 9755, AMD EPYC 9R45, Intel Xeon).", "HSE06 single point in our DFT code (108 atoms): 15 s on one H200.", "HSE06 relaxation in our DFT code, 4 runs (108 atoms): 160 to 421 s each on 16 vCPUs (AMD EPYC, AMD EPYC 9R45, Intel Xeon).", "HSE06 relaxation in our DFT code, 2 runs (108 atoms): 12 to 21 s each on one H100.", "HSE06 search for a lower electronic state in our DFT code, 4 runs (108 atoms): 36 to 57 s each on one H100.", "r²SCAN+rVV10 search for a lower electronic state in our DFT code, 4 runs (108 atoms): 230 to 609 s each on 16 vCPUs (AMD EPYC, Intel Xeon).", "screened hybrid single point in our DFT code (108 atoms): 26 s on one H100.", "screened hybrid single point with a search for a lower electronic state in our DFT code, 4 runs (108 atoms): 43 to 92 s each on one H100.", "rev-vdW-DF2 single point in our DFT code (108 atoms): 22 s on 16 vCPUs (AMD EPYC).", "rev-vdW-DF2 relaxation with a search for a lower electronic state in our DFT code, 4 runs (108 atoms): 76 to 388 s each on 16 vCPUs (AMD EPYC, Intel Xeon).", "r²SCAN+rVV10 spin–orbit single point in our DFT code (108 atoms): 12 s on one H200.", "r²SCAN+rVV10 spin–orbit single point with a search for a lower electronic state in our DFT code, 4 runs (108 atoms): 22 to 35 s each on one H100."]}